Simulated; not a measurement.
{"film": "amorphous In–Ga–Zn oxide (In:Ga:Zn = 1:1:4)", "defect": "one N in place of an O", "series": "N atoms in place of O in amorphous In–Ga–Zn oxide (In:Ga:Zn = 1:1:4), from site to site", "method": "Plane-wave PAW DFT in our DFT code, at the one k-point (¼, ¼, ¼) and at the film's own fixed lattice. r²SCAN found the structures, with the middle of a smooth cutoff at 330 eV in the searches and then at 540 eV. HSE06, DD-PBE0 and HISS are single points at those structures, at 510 eV. DD-PBE0 has 1/ε∞ = 0.272 of exact exchange, by the film's calculated ε∞, and HISS is a double range-separated hybrid. An even number of electrons was relaxed without spin, and then tested for a lower magnetic state in r²SCAN, but not in the hybrids. \"HSE06, relaxed\" is no single point, but has each structure converged again in HSE06. At each charge DFT relaxed starting structures about the site. Where a first round of those gave a form of the wanted sort, with an even number of electrons, a learned potential proposed more. The lowest form of that sort was taken, which needn't be the lowest in the cell. Where hops were searched, it then settled, step by step, into any lower minimum that it reaches with its charge kept, either over less than 0.2 eV or, if that minimum is no hop away, by a way no higher than its lowest hop. The film wasn't annealed about it. At −1 it's the ion N³⁻ at the chosen O's site, or within 2.5 Å of it. At 0 that N has one hole, and at +1 it's bonded to a neighbouring O, wherever the two then lie. A lone N with two holes, or one that is bonded to several O, wasn't searched. A single hole counts as trapped if two atoms have at least 0.45 of its spin in r²SCAN, by Hirshfeld's moments. r²SCAN tends to spread a hole, and to distort the film too little about it. It may find none where a hybrid would, and the hybrids' single points may bind one too weakly. That, or a missed form, would make the correlation energy U too low. A formation energy has the Fermi level at the same method's conduction edge, counts N from ½N₂ and O from ½O₂ at rest, and has Kumagai and Oba's correction for a charge's images. A level (q/q′) is the Fermi level at which those charges' lowest forms tie. Unless they say otherwise, levels are counted from the same method's conduction edge in the perfect cell, with its atoms at rest, so a positive one is in the band. The valence edge is that cell's highest filled level, and a level under it means that the holes would rather be in the band. Two charges' forms may lie at different places, and what is calculated from both then includes the energy of that move. The edges are from a 2×2×2 mesh through Γ. Electrons that spread over more than a quarter of the atoms are the band's, and give no value. Atoms' charges and spins, lengths and harmonic wavenumbers are r²SCAN's, the last with all but the defect's own atoms held. A free energy adds the ideal gases, those atoms' modes and an O₂'s spin states, less the chosen O's three modes for each O of the film that those atoms include or replace, and no other change in the film's vibrations or edges. To see whether the glass itself had relaxed, each of r²SCAN's forms was undone and relaxed, which can miss a gain. A form one hop away wasn't, and may include one. It's the end of a hop that was recorded, and others may end lower. In, Ga and Zn count as bonded to O, F or N within 2.65, 2.35 and 2.5 Å, and to Cl within 0.35 more. Two anions are bonded within 2.1 Å, or 2.3 with Cl. A metal's count of O leaves out an added O₂. Its bond to O is broken or made if it passes that length by 0.15 Å on both sides. Coordinates are in Å from the middle of the defect's anions, or from the O that has most of a lone hole, as are a form's distances to the chosen site and to other forms. The film's change leaves out any atom that is added or taken out, with its bonds.", "film's_making": "The film is modelled by 6 cubic, periodic and stoichiometric cells of 156 atoms, with no surface and no hydrogen of their own. A learned potential cooled each from a melt, at 10 K/ps from 1,900 to 700 K, at no pressure. 2 more of this film's cells were dropped for beginning to crystallise. r²SCAN relaxed the cells to zero pressure, though a cube keeps a shear stress of about 1 GPa, and aged them: it put a vacancy (neutral, and +2) or a proton at each O, or a hydride beside each metal atom, relaxed, undid that and relaxed again, and kept any form that was over 0.04 eV lower with no O–O or metal–metal bond. A wider search can still find lower ones. A sputtered or ALD film isn't made so, and its structure may differ.", "known_errors": "At 30 sites of ten such defects in three compositions, r²SCAN's search was repeated with up to twice the starts and other random shakes. Of their 55 forms, 51 kept their energy within 0.05 eV. The other four differed by 0.3 to 0.5 eV (20 to 35% of r²SCAN's mean gap), two each way, so a search can miss a lower form. In cells four times as large, relaxed again in r²SCAN at the lower cutoff and with no new search, 55 formation energies moved by 0.13 eV, and 39 levels by 0.12 (root mean squares; both about 9% of that gap). Those of charged added O, of two holes and of two trapped electrons moved by up to 0.5. At the same structures, 16 r²SCAN levels differed in VASP by 0.04 eV, and 47 formation energies by 0.08 (root mean squares; 3 and 6% of that gap). From each method's conduction edge, 27 two-electron levels of added O, and of N, F or Cl in an O's place, lay on average 0.60 eV higher in r²SCAN than in the RPA with G₀W₀'s edge, and 0.42 higher in HSE06 (20 and 14% of G₀W₀'s gap). DD-PBE0's and HISS's differed from the RPA's by 2 and 4% of it (root mean squares).", "lab_check": "No energy or level of this defect in an amorphous film was compared with a measurement, so those and their trends with composition are unchecked. In crystals, the enthalpies of making Zn₃N₂, GaN and InN from their metals' oxides and N₂, with O₂ given off, were compared with measured ones, at 298 K and with r²SCAN's harmonic modes. HSE06's were 8% too low (0.39 eV for each N; a root mean square), which misses our bar of 0.2 eV, DD-PBE0's 8%, r²SCAN's 6% and HISS's 3%. HSE06's changes between metals were off by 22% of the measured changes, within our bar of 50%. In crystalline ZnO, the (0/−1) level's depth under the conduction edge was compared with a measured optical threshold. HSE06's was 45% too shallow (0.95 eV), which misses our bar of 0.3 eV, r²SCAN's 72%, DD-PBE0's 30% and HISS's 27%, though a threshold can overstate a level's depth. There HSE06 puts most of the neutral form's hole on N, as is observed. The level's change between oxides is unchecked. HSE06's gap of amorphous InGaZnO₄ is 21% under measured ones, and DD-PBE0's and HISS's are 8 to 9% over.", "cell": {"atoms": "In12 Ga12 Zn48 O84", "side_Å": 12.46, "film's_density_g/cm³": 5.7}, "site": "cell 3, site 128 (InZn3), an O that was chosen at random, apart from its cell's others", "that_O_in_the_perfect_film": {"its_metals_(and_how_many_O_each_has)": "Zn at 1.91 Å (5 O), Zn at 1.95 Å (4 O), Zn at 1.96 Å (4 O), In at 2.18 Å (6 O)", "Bader_charge_e": -1.29, "electron's_potential_energy_over_the_mean_at_O_eV": 0.32, "atoms_within_3.5_Å_of_it_xyz": "O 0.00 0.00 0.00; Zn 1.02 1.35 0.90; Zn 0.90 -1.27 -1.17; Zn -1.37 1.03 -0.96; In -0.05 -1.26 1.78; O 1.79 -1.94 0.53; O -1.94 2.15 0.53; O 0.78 0.36 2.84; O -2.58 -0.39 -1.47; O -2.10 -0.33 2.13; O 1.77 2.46 -0.71; O -0.38 -2.56 -1.88; O -1.18 -2.81 1.11; O 3.00 0.63 1.21; Zn -3.01 -1.36 0.42; O -0.77 1.99 -2.61; O 1.62 -0.79 -2.93; Ga -2.12 1.56 2.26"}, "cell's_gap_eV": {"r²SCAN": 1.22, "HSE06": 2.38, "DD-PBE0": 3.29, "HISS": 3.27, "HSE06, relaxed": 2.44}, "calculated_static_permittivity_in_the_correction": 12.2, "charges": [{"charge": "+1", "starting_structures": "33, of which 4 shared their charge with a band, or had no bond to hold it", "it_is": "N bonded to an O", "bonds": ["O–N at 1.546 Å"], "its_anions": [{"atom": "O", "its_metals_(and_how_many_O_each_has)": "In at 2.13 Å (5 O), In at 2.34 Å (5 O)", "Bader_charge_e": -0.87}, {"atom": "N", "its_metals_(and_how_many_O_each_has)": "Zn at 1.89 Å (3 O), Zn at 1.98 Å (3 O), Zn at 1.98 Å (3 O)", "Bader_charge_e": -0.85}], "from_the_chosen_site_Å": 1.94, "film's_change": {"furthest_move": "Zn by 0.74 Å", "move_over_0.5_Å": "1 Zn and 1 O", "bonds_broken": "1 Zn–O", "bonds_made": "1 Zn–O"}, "atoms_within_3.5_Å_xyz": "O 0.47 0.57 -0.21; N -0.47 -0.57 0.21; Zn -0.25 -0.24 2.06; Zn -2.36 -0.28 -0.32; Zn -0.19 -2.40 -0.51; In -0.33 1.91 -1.67; In 1.06 2.07 1.48; O 1.89 -0.79 2.04; O -1.96 0.65 -2.05; O -0.72 1.66 2.41; O 0.59 -2.22 -2.30; O -3.12 0.71 1.21; O -1.29 3.22 -0.29", "its_own_atoms'_wavenumbers_cm⁻¹": [700, 654, 529, 438, 304, 285], "highest_filled_Kohn–Sham_level,_where_it's_over_the_valence_edge_and_lies_at_the_defect,_from_the_conduction_edge_eV": {"r²SCAN": -0.6, "HSE06": -1.62, "DD-PBE0": -2.52, "HISS": -2.47, "HSE06, relaxed": -1.54}, "formation_energy_eV": {"r²SCAN": 5.72, "HSE06": 6.02, "DD-PBE0": 6.48, "HISS": 6.83, "HSE06, relaxed": 6.03}, "of_which_the_images'_correction_in_r²SCAN_eV": 0.12, "to_add_for_a_free_energy_eV": {"against": "1 bar of N₂ and 0.2 bar of O₂", "100 °C": -0.08}}, {"charge": "0", "starting_structures": "7, of which 1 shared their charge with a band, or had no bond to hold it", "its_anions": [{"atom": "N", "its_metals_(and_how_many_O_each_has)": "Zn at 1.91 Å (4 O), Zn at 1.95 Å (3 O), Zn at 1.96 Å (3 O), In at 2.19 Å (5 O)", "Bader_charge_e": -1.23, "spin": 0.59}], "atoms_with_at_least_0.1_of_the_hole's_spin": [{"atom": "N", "its_metals_(and_how_many_O_each_has)": "Zn at 1.91 Å (4 O), Zn at 1.95 Å (3 O), Zn at 1.96 Å (3 O), In at 2.19 Å (5 O)", "Bader_charge_e": -1.23, "spin": 0.59, "is_the_defect's_own_atom": true}], "from_the_chosen_site_Å": 0.04, "film's_change": {"furthest_move": "Zn by 0.09 Å"}, "atoms_within_3.5_Å_xyz": "N 0.00 0.00 0.00; Zn 0.93 1.39 0.91; Zn 0.82 -1.29 -1.21; Zn -1.31 1.03 -1.04; In -0.06 -1.26 1.79; O 1.79 -1.93 0.45; O -1.93 2.13 0.48; O -2.57 -0.37 -1.49; O -2.12 -0.32 2.12; O 0.78 0.38 2.89; O 1.76 2.49 -0.74; O -1.21 -2.80 1.09; O 2.97 0.65 1.19; O -0.41 -2.58 -1.95; Zn -3.00 -1.36 0.40; O -0.79 2.02 -2.66; O 1.60 -0.80 -2.95; Ga -2.14 1.56 2.23", "formation_energy_eV": {"r²SCAN": 4.75, "HSE06": 4.93, "DD-PBE0": 4.96, "HISS": 5.08, "HSE06, relaxed": 4.92}}, {"charge": "−1", "starting_structures": "25", "it_is": "a nitride ion", "its_anions": [{"atom": "N", "its_metals_(and_how_many_O_each_has)": "Zn at 1.83 Å (2 O), Zn at 1.91 Å (3 O), Zn at 1.92 Å (3 O), In at 2.11 Å (5 O)", "Bader_charge_e": -1.5}], "from_the_chosen_site_Å": 0.11, "film's_change": {"furthest_move": "Zn by 1.04 Å", "move_over_0.5_Å": "1 Zn", "bonds_broken": "3 Zn–O", "bonds_made": "1 Zn–O"}, "atoms_within_3.5_Å_xyz": "N 0.00 0.00 0.00; Zn 1.53 0.98 0.18; Zn -1.35 1.08 -0.82; Zn 0.84 -1.32 -1.12; In -0.06 -1.07 1.82; O 1.88 -1.97 0.58; O -2.62 -0.32 -1.42; O -2.03 2.26 0.62; O -2.15 -0.25 2.23; O -1.15 -2.72 1.19; O 0.81 0.40 3.08; O -0.41 -2.59 -1.88; Zn -2.96 -1.31 0.50; O 1.92 2.60 -0.75; O -0.79 2.06 -2.52; O 1.64 -0.82 -2.88; O 3.12 0.58 1.25", "its_own_atoms'_wavenumbers_cm⁻¹": [690, 623, 534], "highest_filled_Kohn–Sham_level,_where_it's_over_the_valence_edge_and_lies_at_the_defect,_from_the_conduction_edge_eV": {"r²SCAN": -0.27, "HSE06": -1.25, "DD-PBE0": -2.12, "HISS": -1.99, "HSE06, relaxed": -1.33}, "formation_energy_eV": {"r²SCAN": 4.57, "HSE06": 4.38, "DD-PBE0": 4.03, "HISS": 4.22, "HSE06, relaxed": 4.35}, "of_which_the_images'_correction_in_r²SCAN_eV": 0.12, "to_add_for_a_free_energy_eV": {"against": "1 bar of N₂ and 0.2 bar of O₂", "100 °C": -0.05}}], "between_the_charges'_forms_in_r²SCAN_Å": {"+1 and 0": 2.0, "+1 and −1": 1.9, "0 and −1": 0.1}, "levels_from_the_conduction_edge_eV": {"(+1/−1)": {"r²SCAN": -0.58, "HSE06": -0.82, "DD-PBE0": -1.22, "HISS": -1.31, "HSE06, relaxed": -0.84}, "(+1/0)": {"r²SCAN": -0.97, "HSE06": -1.09, "DD-PBE0": -1.52, "HISS": -1.75, "HSE06, relaxed": -1.1}, "(0/−1)": {"r²SCAN": -0.18, "HSE06": -0.55, "DD-PBE0": -0.93, "HISS": -0.86, "HSE06, relaxed": -0.58}}, "those_levels_over_the_valence_edge_eV": {"(+1/−1)": {"r²SCAN": 0.64, "HSE06": 1.56, "DD-PBE0": 2.07, "HISS": 1.97, "HSE06, relaxed": 1.6}, "(+1/0)": {"r²SCAN": 0.25, "HSE06": 1.29, "DD-PBE0": 1.77, "HISS": 1.52, "HSE06, relaxed": 1.33}, "(0/−1)": {"r²SCAN": 1.04, "HSE06": 1.83, "DD-PBE0": 2.36, "HISS": 2.42, "HSE06, relaxed": 1.86}}, "correlation_energy_U,_the_second_electron's_level_less_the_first's_eV": {"r²SCAN": 0.79, "HSE06": 0.54, "DD-PBE0": 0.59, "HISS": 0.9, "HSE06, relaxed": 0.53}, "stablest_of_these_charges_at_the_conduction_edge,_before_any_hop": {"r²SCAN": "−1", "HSE06": "−1", "DD-PBE0": "−1", "HISS": "−1", "HSE06, relaxed": "−1"}, "those_methods_agree_on_it": true, "formation_energy_of_this_site's_bare_vacancy,_before_any_settling_elsewhere,_by_charge_eV": {"+2": {"r²SCAN": 3.47, "HSE06": 3.81, "DD-PBE0": 4.63, "HISS": 4.9, "HSE06, relaxed": 3.86}, "0": {"r²SCAN": 3.63, "HSE06": 3.52, "DD-PBE0": 3.58, "HISS": 4.0, "HSE06, relaxed": 3.51}}, "energy_of_filling_it_from_½N₂,_with_electrons_at_the_conduction_edge_eV": {"from charge 0 to −1": {"r²SCAN": 0.94, "HSE06": 0.87, "DD-PBE0": 0.45, "HISS": 0.22, "HSE06, relaxed": 0.84}, "from charge +2 to −1": {"r²SCAN": 1.1, "HSE06": 0.57, "DD-PBE0": -0.6, "HISS": -0.67, "HSE06, relaxed": 0.48}}, "notes": ["At charge −1, in r²SCAN, the highest filled level lies over the conduction edge or within 0.3 eV of it, so in a larger cell the band may take its electrons."], "note_on_the_runs": "A run of rough relaxations has up to four, with the time of all and the steps of the longest.", "run_times": ["rough r²SCAN relaxations of a search, in our DFT code, 32 runs (156 atoms): 64 to 1,685 s each on 4 vCPUs (AMD EPYC, Intel Xeon).", "relaxations with a learned potential, and not DFT, 2 runs (156 atoms): 6 s each on one shared H100.", "r²SCAN relaxation and single point, in our DFT code, 3 runs (156 atoms): 132 to 946 s each on 8 vCPUs (AMD EPYC, Intel Xeon).", "single points in HSE06, DD-PBE0, HISS, with the search for lower states, in our DFT code, 3 runs (156 atoms): 48 to 113 s each on one H100.", "HSE06 relaxation and single point, in our DFT code, 3 runs (156 atoms): 29 to 61 s each on one H100.", "r²SCAN force constants by finite differences, in our DFT code, 3 runs (156 atoms): 256 to 903 s each on 8 vCPUs (AMD EPYC, Intel Xeon).", "the molecule N₂ in each method, with its modes, in our DFT code (2 atoms): 216 s on 8 vCPUs (Intel Xeon).", "the molecule O₂ in each method, in our DFT code (2 atoms): 50 s on one H200.", "rough r²SCAN relaxations of a search, in our DFT code (156 atoms): 44 s on 8 vCPUs (AMD EPYC).", "r²SCAN relaxation and single point, in our DFT code (156 atoms): 13 s on one H200.", "single points in HSE06, DD-PBE0, HISS, with the search for lower states, in our DFT code (156 atoms): 42 s on one H200.", "HSE06 relaxation and single point, in our DFT code (156 atoms): 19 s on one H200.", "single points in r²SCAN, HSE06, DD-PBE0, HISS, with the search for lower states, in our DFT code (156 atoms): 111 s on one H200.", "single points in HSE06, with the search for lower states, in our DFT code (156 atoms): 31 s on one H200."]}